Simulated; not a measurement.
{"formula": "HfB2", "space_group": "P6/mmm", "property": "relaxed structure and ground state", "method": {"name": "optB88-vdW", "program": "VASP 6.6.1", "in_general": "The crystal is relaxed with density functional theory in VASP, a plane-wave PAW code, using optB88-vdW, a nonlocal van der Waals functional, with spin. DFT starts from a learned potential's guess (PET-MAD or PET-OMat) where that lies near the starting structure, and from the starting structure too where the guess goes far. A few collinear magnetic orders are tried wherever a moment survives, and the relaxation keeps the starting symmetry unless such an order lowers it. All this is at 0 K, for perfectly ordered crystals, without zero-point energy, spin–orbit coupling or a Hubbard U. VASP gives the energies, forces and stresses, and our own optimiser moves the atoms and the cell, with the stress corrected for the finite cutoff."}, "structure": {"cell": {"a": 3.14, "c": 3.507}, "sites": [["Hf", "1a", 0, 0, 0], ["B", "2d", "1/3", "2/3", 0.5]], "relaxed_in": "optB88-vdW", "starting_structure": "a measured one from the Crystallography Open Database", "before_relaxation": {"space_group": "P6/mmm", "cell": {"a": 3.14, "c": 3.48}, "sites": [["Hf", "1a", 0, 0, 0], ["B", "2d", "1/3", "2/3", 0.5]]}}, "values": {"volume_Å3_per_atom": 9.98, "density_g_per_cm3": 11.1, "formation_energy_eV_per_atom": -0.995, "band_gap_eV": 0.0, "magnetic_order": "none"}, "measured": ["Measured at an unlisted temperature: a = 3.140 Å and c = 3.480 Å (Holleck, Journal of Nuclear Materials, 1967; COD 1510711). The relaxed volume is 0.8% larger."], "notes_on_the_results": {"notes": ["Relaxed HfB₂: space group P6/mmm, 3 atoms in the primitive cell, 9.98 Å³ per atom, 11.10 g/cm³", "Neighbours: Hf has 12 B at 2.52 Å and 8 Hf (6 at 3.14 and 2 at 3.51 Å). B has 3 B at 1.81 Å and 6 Hf at 2.52 Å.", "Formation energy: −0.995 eV per atom, from hcp Hf (space group P6_3/mmc) and α-rhombohedral B (space group R-3m).", "Magnetism: no moments. No lower state came from starting with parallel spins.", "Band gap (optB88-vdW): none, so it is a metal. Its electrons could fill whole bands, but these overlap the next by at least 1.46 eV. The density of states at the Fermi level, averaged over about 0.1 eV, is 0.09 per eV per atom."]}, "run_times": {"this_calculation": ["VASP, optB88-vdW single point, 3 runs (3 atoms, light settings): from 10 s (6×6×6 k-mesh, spin-polarised) to 10 s (900 k-points) on 16 vCPUs (AMD EPYC), summing to 30 s.", "The learned potential PET-OMat, finite-difference Hessian to precondition DFT's relaxation, 2 runs (3 atoms): 7 to 9 s each on 4 vCPUs (AMD EPYC).", "VASP, optB88-vdW relaxation, 2 runs (3 atoms, 3 steps): 31 s (900 k-points) and 45 s (4,335 k-points) on 16 vCPUs (AMD EPYC).", "VASP, optB88-vdW single point with band energies (3 atoms, 1,617 k-points, bands at 288 k-points): 12 s on 16 vCPUs (AMD EPYC).", "Together these used 33 vCPU-minutes."]}}